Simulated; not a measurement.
{"formula": "Zr3Au", "space_group": "Pm-3n", "property": "relaxed structure and ground state", "method": {"name": "r²SCAN", "program": "VASP 6.6.1", "in_general": "The crystal is relaxed with density functional theory in VASP, a plane-wave PAW code, using r²SCAN, a meta-GGA functional, with spin. DFT starts from a learned potential's guess (PET-MAD or PET-OMat) where that lies near the starting structure, and from the starting structure too where the guess goes far. A few collinear magnetic orders are tried wherever a moment survives, and the relaxation keeps the starting symmetry unless such an order lowers it. All this is at 0 K, for perfectly ordered crystals, without zero-point energy, spin–orbit coupling, a Hubbard U or long-range dispersion forces. VASP gives the energies, forces and stresses, and our own optimiser moves the atoms and the cell, with the stress corrected for the finite cutoff."}, "values": {"volume_Å3_per_atom": 20.88, "density_g_per_cm3": 9.36, "formation_energy_eV_per_atom": -0.368, "cohesive_energy_eV_per_atom": 5.47, "band_gap_eV": 0.0, "magnetic_order": "none"}, "structure": {"cell": {"a": 5.507}, "sites": [["Zr", "6c", 0.25, 0, 0.5], ["Au", "2a", 0, 0, 0]], "relaxed_in": "r²SCAN", "starting_structure": "a measured one from the Crystallography Open Database", "before_relaxation": {"space_group": "Pm-3n", "cell": {"a": 5.486}, "sites": [["Zr", "6c", 0.25, 0, 0.5], ["Au", "2a", 0, 0, 0]]}}, "measured": ["Measured at an unlisted temperature: a = 5.486 Å (Zeitschrift für Metallkunde 53, 433, 1962; COD 1510331). The relaxed volume is 1.1% larger."], "notes_on_the_results": {"notes": ["Relaxed Zr₃Au: space group Pm-3n, 8 atoms in the primitive cell, 20.88 Å³ per atom, 9.36 g/cm³", "Neighbours: Zr has 10 Zr (2 at 2.75 and 8 at 3.37 Å) and 4 Au at 3.08 Å. Au has 12 Zr at 3.08 Å [icosahedron].", "Formation energy: −0.368 eV per atom, from ω-Zr (space group P6/mmm, lower in r²SCAN than its usual form) and fcc Au (space group Fm-3m).", "Cohesive energy: 5.47 eV per atom, from free atoms. The elements' own are Zr 5.68, Au 3.39. These all leave out spin–orbit coupling, which usually lowers a free atom's energy more than a bound one's, and so would probably lower the crystal's cohesive energy by up to about 0.08 eV per atom.", "Magnetism: no moments. No lower state came from starting with parallel spins. The first, coarse run had moments, which died in the relaxation.", "Band gap (r²SCAN): none, so it is a metal. The density of states at the Fermi level, averaged over about 0.1 eV, is 0.93 per eV per atom."]}, "run_times": {"this_calculation": ["VASP, r²SCAN single point, 4 runs (8 atoms): from 55 s (32 k-points, spin-polarised, light settings) to 2.0 min (7×7×7 k-mesh) on 4 vCPUs (AMD EPYC), summing to 6.1 min.", "The learned potential PET-OMat, finite-difference Hessian to precondition DFT's relaxation, 2 runs (8 atoms): 8 to 9 s each on 4 vCPUs (AMD EPYC).", "VASP, r²SCAN relaxation, 2 runs (8 atoms, 128 k-points, spin-polarised, 2 steps): 2.7 to 3.0 min each on 16 vCPUs.", "VASP, r²SCAN single point with band energies (8 atoms, 256 k-points, bands at 48 k-points): 3.9 min on 4 vCPUs (AMD EPYC).", "Together these used 2.2 vCPU-hours."]}}